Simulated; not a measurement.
{"formula": "La5MgRe3O16", "space_group": "P-1", "property": "altermagnetism and spin splitting", "method": {"name": "r²SCAN", "program": "dft", "known_error": "Its classing of a given order agreed with a second analysis for all 137 antiferromagnets in our tests, so it is as sure as the calculated order and structure."}, "notes": ["The values leave out spin–orbit coupling.", "The remaining notes are on the crystal's structure and ground state.", "The magnetic orders were compared without spin–orbit coupling, which is strong on Re, and can change which is lowest.", "r²SCAN can choose the wrong magnetic order, or give one to a crystal that really has none."], "caution": "The crystal's structure or ground state is in some doubt; see the notes after the results.", "values": {"is_altermagnet": false, "largest_spin_moment_within_a_sphere_μB": 0.84}, "structure": {"cell": {"a": 5.637, "b": 5.638, "c": 10.17, "alpha": 93.47, "beta": 93.28, "gamma": 90.87}, "sites": [["La", "1a", 0, 0, 0], ["La", "2i", 0.0325, 0.5066, 0.7036], ["La", "2i", 0.4857, 0.9738, 0.3036], ["Mg", "1h", 0.5, 0.5, 0.5], ["Re", "1b", 0, 0, 0.5], ["Re", "2i", 0.4447, 0.4439, 0.105], ["O", "2i", 0.0726, 0.0742, 0.6847], ["O", "2i", 0.1917, 0.28, 0.4639], ["O", "2i", 0.2249, 0.2207, 0.1749], ["O", "2i", 0.2289, 0.6956, 0.1341], ["O", "2i", 0.2961, 0.8002, 0.499], ["O", "2i", 0.2975, 0.7647, 0.8655], ["O", "2i", 0.3099, 0.3051, 0.935], ["O", "2i", 0.4581, 0.4577, 0.6987]], "relaxed_in": "r²SCAN", "starting_structure": "a measured one from the Crystallography Open Database"}, "ground_state": {"method": "r²SCAN", "program": "dft", "energy_above_hull_meV_per_atom": 9, "magnetic_order": "antiferromagnetic"}, "notes_on_the_results": {"notes": ["In the calculated order, spins are opposed in all of the Re1–Re1 pairs at 5.64 Å and in none at 7.91 Å. An element's sites are numbered as they come in the structure. The real crystal's pattern can be another.", "It isn't an altermagnet, since a translation takes one spin's atoms to the other's, which makes the two spins' bands the same at every k-point. None of the orders that were searched is one.", "The remaining notes are on the crystal's structure and ground state.", "Without a U, the gap in r²SCAN of a compound with moments on an open d shell can be several times too narrow."]}}